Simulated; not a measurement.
{"formula": "Ba3SnI8", "space_group": "C222", "property": "orbital make-up of the electronic states", "method": {"name": "r²SCAN+rVV10, with Löwdin's projections of the states", "program": "our DFT code", "known_error": "In our tests on 61 crystals, our DFT code and VASP agreed within 0.05 eV on a centre and 1 point on a share nine times in ten, but another choice of orbitals often changes a share by 10 to 60% of itself, and typically moves a centre by 0.1 eV, or by 0.3 for an early metal's d and 0.7 for a metal's p."}, "notes": ["Our DFT code projects the states on free atoms' orbitals, made orthogonal by Löwdin's method, and our own script averages over energy, so counts and shares are approximate.", "A shell's centre is the mean energy of the middle 80% of its filled states, over all its element's atoms, and its marks are the means around their 10% and 90% points. Its count includes its share of the bonds, so a formally empty shell has one too.", "Energies are from the valence-band top, and states are counted down to −17 eV. A shell may have gaps between its marks, so its centre is a mean and needn't be a level. Weight in a distant band can pull a mark far out, and the centre too.", "The shares of the highest filled and the lowest empty state are means over any states that are degenerate with them. Those within 0.3 eV can differ, since a flatter band nearby can outweigh that state.", "The rest of the states lies in shells that aren't named, such as most elements' outer s, or in no orbital, as between the atoms. Most metals' empty p shells aren't projected on, so their neighbours' counts and shares take in part of that weight.", "The empty d shell of Ba is projected on for the shares, and not for the counts.", "The d shell of Ba is wide enough to take in part of the neighbours' states, so its weight in the filled states can be too high.", "These states are calculated without spin–orbit coupling, which would split Ba 5p, I 5p and Sn 5p.", "The remaining notes are on the crystal's structure and ground state.", "The gap of a halide in r²SCAN+rVV10 is typically 25 to 35% too narrow, by our tests.", "With spin–orbit coupling a gap in r²SCAN+rVV10 is usually too narrow, so it needn't be nearer the real one than the gap without."], "structure": {"cell": {"a": 9.441, "b": 13.67, "c": 9.75}, "sites": [["Ba", "2a", 0, 0, 0], ["Ba", "4k", 0.25, 0.25, 0.7462], ["Sn", "2d", 0, 0, 0.5], ["I", "4g", 0, 0.251, 0], ["I", "4h", 0, 0.233, 0.5], ["I", "8l", 0.2402, -0.0012, 0.7331]], "relaxed_in": "r²SCAN+rVV10", "starting_structure": "a calculated one from the Alexandria database"}, "values": {"filled_shells": {"Ba 5p": {"electrons_per_atom": 6.0, "centre_eV": -12.67, "lower_mark_eV": -13.0, "upper_mark_eV": -11.5}, "Sn 5s": {"electrons_per_atom": 2.0, "centre_eV": -5.11, "lower_mark_eV": -7.1, "upper_mark_eV": -0.1}, "Sn 5p": {"electrons_per_atom": 1.7, "centre_eV": null, "lower_mark_eV": null, "upper_mark_eV": -2.1}, "I 5p": {"electrons_per_atom": 5.6, "centre_eV": -1.55, "lower_mark_eV": -2.5, "upper_mark_eV": -0.9}}, "shares_within_0.3_eV_of_the_valence_band_top_percent": {"I 5p": 69, "Sn 5s": 24, "Ba 5d": 6, "the rest": 1}, "shares_within_0.3_eV_of_the_conduction_band_bottom_percent": {"Sn 5p": 44, "Ba 5d": 32, "I 5p": 13, "the rest": 11}, "shares_of_the_highest_filled_state_percent": {"I 5p": 72, "Sn 5s": 24, "Ba 5d": 4, "the rest": 1}, "shares_of_the_lowest_empty_state_percent": {"Ba 5d": 85, "Sn 5p": 6, "I 5p": 4, "the rest": 6}}, "ground_state": {"method": "r²SCAN+rVV10", "program": "our DFT code", "energy_above_hull_meV_per_atom": 111, "magnetic_order": "none"}, "notes_on_the_results": {"notes": ["Part of Sn 5p lies far down, among the s bands, which pull its lower mark down to −10.6 eV, and can pull its centre too, which comes out at −3.21 eV, so neither is given as a value.", "The highest energy at which Ba 5p holds most of the states is −12.57 eV, and the next band begins 0.55 eV above that."]}, "run_times": {"this_property": ["Our DFT code, r²SCAN+rVV10 single point with density of states, 2 runs (12 atoms, 48 k-points, 294-point k-mesh for the density of states): 2.0 to 2.5 min each on 16 vCPUs (Intel Xeon).", "Of these, the runs added for the analysis of the shells (methods run: r²SCAN+rVV10) used 40 vCPU-minutes.", "Of these, the runs added for the analysis of the band edges (methods run: r²SCAN+rVV10) used 33 vCPU-minutes.", "A calculation may also rest on runs that weren't added for it."]}}